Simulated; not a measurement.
{"material": "Rh(111) on Ga₂O₃(11−20) (corundum structure)", "family": "metal films on oxides and halides", "design": {"metal": "Rh(111)", "substrate": "alpha-Ga2O3(11-20)"}, "interface": "Rh(111) on Ga₂O₃(11−20) (corundum structure)", "metal_structure": "fcc", "model": "A clean film on a clean face, at 0 K. It is strained to a common cell with at least six of its atoms to a layer, and never to a smaller one or a multiple of that, even where the two lattices match, so it usually meets the face at many different sites. The work of adhesion is the work to part them, or twice the metal's surface energy if that is less. The contact angle follows from it by the Young–Dupré equation.", "method": "r²SCAN+rVV10 with PAW at 450 eV, in the DFT code. The learned potential PET-MAD searched for the face's reconstruction and the film's placing, and DFT relaxed the lowest that it found, with the ceramic's lower half held and the film's outer layers rigid. There is no dipole correction. Each material's crystal and surface energy, and an insulator's band edges, were calculated once beforehand, and aren't among this design's timed runs.", "check_against_measurements": {"summary": "The work of adhesion was compared with published wetting, mostly read at second hand (Harding 1970, Ogino 1973, Li 1992, Gladkikh 2015, and others). Nearly all is of liquid drops, whose works were divided by 0.78, the median ratio of the liquids' measured tensions to the calculated surface energies. On 46 pairs, changes were 0.73 J/m² off, against 0.84 for predicting none, but changes of substrate alone were no better than predicting none, and Fe, Co and Ni on silica came out about 1 J/m² too low. So the least change is supported only for a change of metal. A single contact angle, fitted to all pairs, does better, at 0.60. Pairs that reacted in the laboratory were left out, though some are allowed here, such as Ti on MgO. The angle was not scored, and the height and the barrier are unchecked. Three pairs that were found later, on Y₂O₃ and BaTiO₃, were missed by 0.4 to 0.6 J/m², and leave those figures nearly as they are. Only 16 of the listed crystals were compared, so the rest are unchecked, as are films of Sb, Bi and compounds.", "properties": {"work of adhesion": {"bar": "missed, with an error in a change of 0.73 J/m² where at most 0.45 was allowed, and 73% of signs right where 80% were needed", "least_change_taken_as_resolved": "0.8 J/m²"}}, "failed": {"a work of adhesion's change between two substrates": "an error in a change of 0.68 J/m², against a bar of 0.45 and 0.60 for predicting no change"}}, "work_of_adhesion_J_per_m2": 1.71, "work_to_part_J_per_m2": 1.71, "work_to_part_before_sides_relax_J_per_m2": 2.69, "work_to_part_by_PET_MAD_J_per_m2": 1.2, "given_back_as_sides_relax_J_per_m2": {"film": 0.05, "ceramic": 0.94}, "contact_angle_degrees": 111, "metal_surface_energy_J_per_m2": 2.67, "ceramic_surface_energy_mean_of_both_faces_J_per_m2": 1.89, "first_layer_above_highest_ceramic_atom_angstrom": 1.84, "first_layer_to_nearest_ceramic_atom": {"Rh–O": {"least_angstrom": 2.03, "mean_angstrom": 2.54, "film_atoms": 18, "film_atoms_near_the_least": 9, "near_means_within_angstrom": 0.35}, "Rh–Ga": {"least_angstrom": 2.43, "mean_angstrom": 3.0, "film_atoms": 18, "film_atoms_near_the_least": 4, "near_means_within_angstrom": 0.35}}, "in_the_top_angstrom_of_a_cell_of_the_bare_face": "3 O and 4 Ga", "area_angstrom2": 115.5, "film_principal_strains": [0.0457, -0.0127], "angle_as_laid_between_film_shortest_in_plane_bond_and_face_shortest_repeat_degrees": 0.0, "k_mesh": [5, 1, 1], "electron_barrier_with_HSE06_edges_eV": 1.3, "ceramic_HSE06_gap_on_its_mesh_eV": 4.76, "barrier_range_over_the_middle_atoms_eV": 0.61, "barrier_definition": "The bulk's HSE06 conduction edge, lined up on the electrostatic potential at the slab's middle atoms, less the slab's r²SCAN+rVV10 Fermi level. The range is the span of those atoms' line-ups. That span is between single sites of a thin, relaxed slab, and isn't the mean's error. In 173 test designs the innermost atoms alone moved the mean by at most about 0.25 eV.", "bulk_HSE06_and_r2SCAN_edges_seconds_on_16_CPUs": 32, "structure_relaxed_by_PET_MAD": {"cell_angstrom": [[0.476, 5.29, 0.0], [-21.83, 0.0, 0.0], [0.0, 0.0, 28.756]], "elements": ["O", "O", "O", "O", "O", "O", "O", "O", "O", "Ga", "Ga", "Ga", "Ga", "Ga", "Ga", "Ga", "Ga", "Ga", "Ga", "Ga", "Ga", "O", "O", "O", "O", "O", "O", "O", "O", "O", "O", "O", "O", "O", "O", "O", "O", "O", "O", "Ga", "Ga", "Ga", "Ga", "Ga", "Ga", "Ga", "Ga", "Ga", "Ga", "Ga", "Ga", "O", "O", "O", "O", "O", "O", "O", "O", "O", "O", "O", "O", "O", "O", "O", "O", "O", "O", "Ga", "Ga", "Ga", "Ga", "Ga", "Ga", "Ga", "Ga", "Ga", "Ga", "Ga", "Ga", "O", "O", "O", "O", "O", "O", "O", "O", "O", "O", "O", "O", "O", "O", "O", "O", "O", "O", "Ga", "Ga", "Ga", "Ga", "Ga", "Ga", "Ga", "Ga", "Ga", "Ga", "Ga", "Ga", "O", "O", "O", "O", "O", "O", "O", "O", "O", "Rh", "Rh", "Rh", "Rh", "Rh", "Rh", "Rh", "Rh", "Rh", "Rh", "Rh", "Rh", "Rh", "Rh", "Rh", "Rh", "Rh", "Rh", "Rh", "Rh", "Rh", "Rh", "Rh", "Rh", "Rh", "Rh", "Rh", "Rh", "Rh", "Rh", "Rh", "Rh", "Rh", "Rh", "Rh", "Rh", "Rh", "Rh", "Rh", "Rh", "Rh", "Rh", "Rh", "Rh", "Rh", "Rh", "Rh", "Rh", "Rh", "Rh", "Rh", "Rh", "Rh", "Rh", "Rh", "Rh", "Rh", "Rh", "Rh", "Rh", "Rh", "Rh", "Rh", "Rh", "Rh", "Rh", "Rh", "Rh", "Rh", "Rh", "Rh", "Rh"], "positions_angstrom": [[-2.686, 0.122, 5.504], [-9.963, 0.122, 5.504], [-17.239, 0.122, 5.504], [-4.162, 2.652, 5.604], [-11.439, 2.652, 5.604], [-18.716, 2.652, 5.604], [-6.798, 3.568, 5.5], [-14.075, 3.568, 5.5], [-21.352, 3.568, 5.5], [-2.669, 1.766, 6.456], [-9.946, 1.766, 6.456], [-17.223, 1.766, 6.456], [-0.636, 4.671, 6.34], [-7.913, 4.671, 6.34], [-15.189, 4.671, 6.34], [-3.717, 4.395, 6.15], [-10.994, 4.395, 6.15], [-18.271, 4.395, 6.15], [-6.005, 2.159, 6.355], [-13.282, 2.159, 6.355], [-20.559, 2.159, 6.355], [-2.397, 3.52, 7.215], [-9.674, 3.52, 7.215], [-16.95, 3.52, 7.215], [-0.661, 1.364, 6.819], [-7.938, 1.364, 6.819], [-15.215, 1.364, 6.819], [-5.316, 0.319, 6.999], [-12.593, 0.319, 6.999], [-19.87, 0.319, 6.999], [-5.347, 2.706, 8.026], [-12.624, 2.706, 8.026], [-19.901, 2.706, 8.026], [-0.277, 4.52, 8.222], [-7.554, 4.52, 8.222], [-14.83, 4.52, 8.222], [-2.886, 0.899, 8.183], [-10.162, 0.899, 8.183], [-17.439, 0.899, 8.183], [-5.84, 4.209, 8.942], [-13.117, 4.209, 8.942], [-20.394, 4.209, 8.942], [-4.634, 1.17, 8.854], [-11.911, 1.17, 8.854], [-19.187, 1.17, 8.854], [-0.938, 1.153, 8.789], [-8.215, 1.153, 8.789], [-15.492, 1.153, 8.789], [-2.177, 4.195, 8.963], [-9.454, 4.195, 8.963], [-16.73, 4.195, 8.963], [-3.949, 4.486, 9.644], [-11.226, 4.486, 9.644], [-18.503, 4.486, 9.644], [-6.49, 0.803, 9.644], [-13.767, 0.803, 9.644], [-21.044, 0.803, 9.644], [-1.581, 2.645, 9.865], [-8.858, 2.645, 9.865], [-16.135, 2.645, 9.865], [-1.818, -0.015, 10.502], [-9.103, -0.027, 10.472], [-16.362, -0.007, 10.47], [-4.18, 1.84, 10.67], [-11.47, 1.86, 10.72], [-18.752, 1.868, 10.699], [-6.254, 3.417, 10.666], [-13.503, 3.431, 10.71], [-20.798, 3.418, 10.719], [-2.472, 1.477, 11.478], [-9.7, 1.52, 11.37], [-16.986, 1.544, 11.363], [-0.739, 3.724, 11.406], [-7.967, 3.726, 11.396], [-15.232, 3.771, 11.417], [-4.376, 3.738, 11.372], [-11.66, 3.806, 11.437], [-18.935, 3.783, 11.395], [-6.01, 1.511, 11.445], [-13.322, 1.519, 11.377], [-20.623, 1.511, 11.364], [-2.638, 3.462, 12.176], [-9.918, 3.58, 12.156], [-17.188, 3.559, 12.124], [-0.535, 1.794, 12.138], [-7.827, 1.781, 12.07], [-15.083, 1.84, 12.062], [-5.557, -0.074, 12.293], [-12.864, 0.02, 12.331], [-20.069, 0.015, 12.286], [-5.278, 2.634, 13.018], [-12.379, 2.874, 13.27], [-19.707, 2.81, 13.283], [-0.312, 4.118, 13.339], [-7.68, 3.996, 13.355], [-14.922, 4.081, 13.364], [-2.996, 0.849, 13.239], [-9.93, 1.03, 13.289], [-17.241, 1.014, 13.232], [-5.867, 4.475, 13.799], [-13.078, 4.613, 13.978], [-20.298, 4.61, 13.893], [-4.073, 2.018, 14.372], [-11.365, 1.833, 14.452], [-18.619, 1.783, 14.443], [-0.435, 2.27, 13.948], [-8.138, 1.979, 13.908], [-15.387, 2.097, 13.877], [-2.41, 4.421, 13.866], [-9.621, 4.507, 13.795], [-16.889, 4.511, 13.753], [-4.657, -1.151, 14.7], [-11.741, -0.1, 14.673], [-18.995, -0.234, 14.67], [-7.004, 0.766, 14.722], [-14.249, 1.002, 14.745], [-21.418, 0.896, 14.746], [-2.054, 2.748, 14.746], [-9.49, 2.947, 14.889], [-16.799, 2.933, 14.783], [-35.473, 6.958, 16.732], [-30.683, 6.732, 16.821], [-33.04, 8.136, 16.755], [-35.731, 4.325, 16.738], [-25.778, 6.548, 16.693], [-28.044, 7.985, 16.778], [-30.834, 4.066, 16.761], [-33.158, 5.459, 16.773], [-20.992, 6.198, 16.788], [-23.279, 7.714, 16.788], [-26.064, 3.927, 16.77], [-28.369, 5.366, 16.718], [-16.21, 5.855, 16.821], [-18.502, 7.378, 16.831], [-21.223, 3.55, 16.752], [-23.527, 5.057, 16.79], [-16.423, 3.216, 16.802], [-18.696, 4.723, 16.742], [-34.774, 5.606, 18.923], [-30.005, 5.341, 18.851], [-32.297, 6.802, 18.927], [-34.608, 8.254, 18.884], [-25.121, 5.108, 18.934], [-27.398, 6.572, 18.937], [-29.689, 7.992, 18.956], [-32.493, 4.146, 18.94], [-20.294, 4.795, 18.914], [-22.597, 6.294, 18.912], [-24.906, 7.756, 18.912], [-27.672, 3.95, 18.878], [-15.508, 4.466, 18.931], [-17.776, 5.97, 18.948], [-20.094, 7.442, 18.947], [-22.831, 3.645, 18.935], [-15.235, 7.112, 18.933], [-18.025, 3.337, 18.944], [-34.063, 4.272, 21.069], [-29.238, 3.978, 21.069], [-31.532, 5.447, 21.069], [-33.825, 6.917, 21.069], [-24.414, 3.684, 21.069], [-26.707, 5.153, 21.069], [-29.001, 6.623, 21.069], [-31.294, 8.092, 21.069], [-19.589, 3.39, 21.069], [-21.882, 4.86, 21.069], [-24.176, 6.329, 21.069], [-26.469, 7.798, 21.069], [-14.764, 3.096, 21.069], [-17.058, 4.566, 21.069], [-19.351, 6.035, 21.069], [-21.645, 7.504, 21.069], [-14.526, 5.741, 21.069], [-16.82, 7.21, 21.069], [-35.434, 7.015, 23.256], [-30.609, 6.721, 23.256], [-32.902, 8.19, 23.256], [-35.671, 4.37, 23.256], [-25.784, 6.427, 23.256], [-28.078, 7.896, 23.256], [-30.847, 4.076, 23.256], [-33.14, 5.545, 23.256], [-20.959, 6.133, 23.256], [-23.253, 7.602, 23.256], [-26.022, 3.782, 23.256], [-28.315, 5.251, 23.256], [-16.135, 5.839, 23.256], [-18.428, 7.308, 23.256], [-21.197, 3.488, 23.256], [-23.491, 4.958, 23.256], [-16.372, 3.194, 23.256], [-18.666, 4.664, 23.256]]}, "structure_relaxed_by_DFT": {"cell_angstrom": [[0.476, 5.29, 0.0], [-21.83, 0.0, 0.0], [0.0, 0.0, 28.756]], "elements": ["O", "O", "O", "O", "O", "O", "O", "O", "O", "Ga", "Ga", "Ga", "Ga", "Ga", "Ga", "Ga", "Ga", "Ga", "Ga", "Ga", "Ga", "O", "O", "O", "O", "O", "O", "O", "O", "O", "O", "O", "O", "O", "O", "O", "O", "O", "O", "Ga", "Ga", "Ga", "Ga", "Ga", "Ga", "Ga", "Ga", "Ga", "Ga", "Ga", "Ga", "O", "O", "O", "O", "O", "O", "O", "O", "O", "O", "O", "O", "O", "O", "O", "O", "O", "O", "Ga", "Ga", "Ga", "Ga", "Ga", "Ga", "Ga", "Ga", "Ga", "Ga", "Ga", "Ga", "O", "O", "O", "O", "O", "O", "O", "O", "O", "O", "O", "O", "O", "O", "O", "O", "O", "O", "Ga", "Ga", "Ga", "Ga", "Ga", "Ga", "Ga", "Ga", "Ga", "Ga", "Ga", "Ga", "O", "O", "O", "O", "O", "O", "O", "O", "O", "Rh", "Rh", "Rh", "Rh", "Rh", "Rh", "Rh", "Rh", "Rh", "Rh", "Rh", "Rh", "Rh", "Rh", "Rh", "Rh", "Rh", "Rh", "Rh", "Rh", "Rh", "Rh", "Rh", "Rh", "Rh", "Rh", "Rh", "Rh", "Rh", "Rh", "Rh", "Rh", "Rh", "Rh", "Rh", "Rh", "Rh", "Rh", "Rh", "Rh", "Rh", "Rh", "Rh", "Rh", "Rh", "Rh", "Rh", "Rh", "Rh", "Rh", "Rh", "Rh", "Rh", "Rh", "Rh", "Rh", "Rh", "Rh", "Rh", "Rh", "Rh", "Rh", "Rh", "Rh", "Rh", "Rh", "Rh", "Rh", "Rh", "Rh", "Rh", "Rh"], "positions_angstrom": [[-2.686, 0.122, 5.504], [-9.963, 0.122, 5.504], [-17.239, 0.122, 5.504], [-4.162, 2.652, 5.604], [-11.439, 2.652, 5.604], [-18.716, 2.652, 5.604], [-6.798, 3.568, 5.5], [-14.075, 3.568, 5.5], [-21.352, 3.568, 5.5], [-2.669, 1.766, 6.456], [-9.946, 1.766, 6.456], [-17.223, 1.766, 6.456], [-0.636, 4.671, 6.34], [-7.913, 4.671, 6.34], [-15.189, 4.671, 6.34], [-3.717, 4.395, 6.15], [-10.994, 4.395, 6.15], [-18.271, 4.395, 6.15], [-6.005, 2.159, 6.355], [-13.282, 2.159, 6.355], [-20.559, 2.159, 6.355], [-2.397, 3.52, 7.215], [-9.674, 3.52, 7.215], [-16.95, 3.52, 7.215], [-0.661, 1.364, 6.819], [-7.938, 1.364, 6.819], [-15.215, 1.364, 6.819], [-5.316, 0.319, 6.999], [-12.593, 0.319, 6.999], [-19.87, 0.319, 6.999], [-5.347, 2.706, 8.026], [-12.624, 2.706, 8.026], [-19.901, 2.706, 8.026], [-0.277, 4.52, 8.222], [-7.554, 4.52, 8.222], [-14.83, 4.52, 8.222], [-2.886, 0.899, 8.183], [-10.162, 0.899, 8.183], [-17.439, 0.899, 8.183], [-5.84, 4.209, 8.942], [-13.117, 4.209, 8.942], [-20.394, 4.209, 8.942], [-4.634, 1.17, 8.854], [-11.911, 1.17, 8.854], [-19.187, 1.17, 8.854], [-0.938, 1.153, 8.789], [-8.215, 1.153, 8.789], [-15.492, 1.153, 8.789], [-2.177, 4.195, 8.963], [-9.454, 4.195, 8.963], [-16.73, 4.195, 8.963], [-3.949, 4.486, 9.644], [-11.226, 4.486, 9.644], [-18.503, 4.486, 9.644], [-6.49, 0.803, 9.644], [-13.767, 0.803, 9.644], [-21.044, 0.803, 9.644], [-1.581, 2.645, 9.865], [-8.858, 2.645, 9.865], [-16.135, 2.645, 9.865], [-1.827, -0.026, 10.471], [-9.109, 0.008, 10.442], [-16.374, 0.006, 10.452], [-4.18, 1.834, 10.65], [-11.474, 1.852, 10.662], [-18.749, 1.84, 10.665], [-6.251, 3.412, 10.641], [-13.511, 3.433, 10.66], [-20.807, 3.405, 10.662], [-2.467, 1.456, 11.481], [-9.719, 1.554, 11.376], [-16.997, 1.511, 11.459], [-0.724, 3.702, 11.37], [-7.944, 3.783, 11.399], [-15.241, 3.757, 11.351], [-4.356, 3.724, 11.358], [-11.672, 3.792, 11.425], [-18.938, 3.737, 11.37], [-6.018, 1.515, 11.461], [-13.3, 1.515, 11.396], [-20.586, 1.485, 11.4], [-2.632, 3.421, 12.148], [-9.918, 3.502, 12.116], [-17.191, 3.471, 12.093], [-0.536, 1.761, 12.098], [-7.816, 1.882, 12.125], [-15.076, 1.828, 12.089], [-5.515, -0.078, 12.262], [-12.8, 0.009, 12.337], [-20.094, -0.067, 12.278], [-5.283, 2.621, 12.994], [-12.455, 2.774, 13.067], [-19.816, 2.659, 13.094], [-0.334, 4.106, 13.278], [-7.646, 4.506, 13.148], [-14.852, 4.199, 13.228], [-3.004, 0.787, 13.188], [-10.05, 0.957, 13.247], [-17.456, 0.873, 13.178], [-5.796, 4.39, 13.751], [-13.041, 4.545, 13.985], [-20.329, 4.46, 13.871], [-4.023, 1.952, 14.341], [-11.669, 1.596, 14.353], [-18.874, 1.51, 14.326], [-0.346, 2.222, 13.902], [-8.237, 1.365, 13.874], [-14.941, 2.328, 13.88], [-2.329, 4.362, 13.846], [-9.537, 4.309, 13.773], [-16.88, 4.391, 13.732], [-4.562, -1.266, 14.64], [-11.642, -0.398, 14.625], [-19.023, -0.55, 14.626], [-6.771, 0.676, 14.768], [-13.806, 1.118, 14.618], [-21.216, 0.871, 14.64], [-1.962, 2.645, 14.69], [-8.943, 2.84, 14.846], [-16.484, 2.846, 14.72], [-35.288, 6.791, 16.687], [-30.491, 6.59, 16.697], [-32.825, 7.933, 16.634], [-35.528, 4.144, 16.609], [-25.572, 6.389, 16.661], [-27.844, 7.809, 16.706], [-30.606, 3.918, 16.676], [-32.976, 5.266, 16.69], [-20.811, 6.056, 16.697], [-23.092, 7.556, 16.707], [-25.865, 3.77, 16.704], [-28.166, 5.192, 16.698], [-15.982, 5.694, 16.728], [-18.288, 7.211, 16.718], [-21.023, 3.409, 16.642], [-23.312, 4.904, 16.715], [-16.225, 3.052, 16.724], [-18.509, 4.554, 16.689], [-34.564, 5.457, 18.837], [-29.791, 5.204, 18.794], [-32.081, 6.634, 18.822], [-34.353, 8.109, 18.827], [-24.897, 4.947, 18.847], [-27.19, 6.405, 18.858], [-29.485, 7.838, 18.867], [-32.267, 3.986, 18.843], [-20.084, 4.641, 18.832], [-22.378, 6.138, 18.83], [-24.681, 7.606, 18.834], [-27.466, 3.767, 18.816], [-15.275, 4.319, 18.831], [-17.566, 5.804, 18.841], [-19.866, 7.287, 18.846], [-22.608, 3.485, 18.839], [-15.019, 6.963, 18.845], [-17.791, 3.174, 18.846], [-33.846, 4.114, 20.974], [-29.021, 3.82, 20.974], [-31.315, 5.289, 20.974], [-33.608, 6.758, 20.974], [-24.197, 3.526, 20.974], [-26.49, 4.995, 20.974], [-28.784, 6.464, 20.974], [-31.077, 7.934, 20.974], [-19.372, 3.232, 20.974], [-21.665, 4.701, 20.974], [-23.959, 6.171, 20.974], [-26.252, 7.64, 20.974], [-14.547, 2.938, 20.974], [-16.841, 4.407, 20.974], [-19.134, 5.877, 20.974], [-21.428, 7.346, 20.974], [-14.309, 5.583, 20.974], [-16.603, 7.052, 20.974], [-35.217, 6.856, 23.161], [-30.392, 6.562, 23.161], [-32.685, 8.032, 23.161], [-35.454, 4.212, 23.161], [-25.567, 6.269, 23.161], [-27.861, 7.738, 23.161], [-30.63, 3.918, 23.161], [-32.923, 5.387, 23.161], [-20.742, 5.975, 23.161], [-23.036, 7.444, 23.161], [-25.805, 3.624, 23.161], [-28.098, 5.093, 23.161], [-15.918, 5.681, 23.161], [-18.211, 7.15, 23.161], [-20.98, 3.33, 23.161], [-23.274, 4.799, 23.161], [-16.155, 3.036, 23.161], [-18.449, 4.505, 23.161]]}, "notes_on_the_results": {"warnings": ["Relaxed from where they part, the two sides would give 1.95 J/m². The work to part is less, since a side lies lower when it's relaxed as it was first made."]}, "run_times": ["search of a film's placings with PET-MAD (192 atoms): 303 s on 16 vCPUs (AMD EPYC).", "r²SCAN+rVV10 relaxation of a slab, 5 runs (72 to 192 atoms): 49 to 2,615 s each on 16 vCPUs (AMD EPYC, Intel Xeon).", "r²SCAN+rVV10 levels of a slab (192 atoms): 143 s on 16 vCPUs (AMD EPYC)."]}